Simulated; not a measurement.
{"formula": "Tl3TiBr6", "space_group": "P2_1/c", "property": "orbital make-up of the electronic states", "method": {"name": "r²SCAN+U+rVV10 (U = 1.4 eV on Ti), with Löwdin's projections of the states", "program": "our DFT code", "known_error": "In our tests on eleven compounds of Cr to Ni, VASP's U, which acts on other orbitals than our DFT code's, gave the d states 1 to 9 points more of the valence edge, in one made the lowest empty state another band's, and moved the d states' centre up by up to 0.4 eV and the anion's p down by up to 0.6 in the five where those were compared, while another choice of orbitals often changes a share by 10 to 60% of itself."}, "notes": ["Our DFT code projects the states on free atoms' orbitals, made orthogonal by Löwdin's method, and our own script averages over energy, so counts and shares are approximate.", "A shell's centre is the mean energy of the middle 80% of its filled states, over all its element's atoms, and its marks are the means around their 10% and 90% points. Its count includes its share of the bonds, so a formally empty shell has one too.", "Energies are from the valence-band top, and states are counted down to −17 eV. A shell may have gaps between its marks, so its centre is a mean and needn't be a level. Weight in a distant band can pull a mark far out, and the centre too.", "The U lowers the filled states of the shell that it acts on and raises the empty ones, so these figures depend on its size.", "The shares of the highest filled and the lowest empty state are means over any states that are degenerate with them. Those within 0.3 eV can differ, since a flatter band nearby can outweigh that state.", "The rest of the states lies in shells that aren't named, such as most elements' outer s, or in no orbital, as between the atoms. Most metals' empty p shells aren't projected on, so their neighbours' counts and shares take in part of that weight.", "These states are calculated without spin–orbit coupling, which would split Br 4p and Tl 6p.", "The remaining notes are on the crystal's structure and ground state.", "In our tests on five chlorides and bromides, the gap in r²SCAN with a U was up to 1.5 eV too narrow.", "r²SCAN+U+rVV10 can choose the wrong magnetic order, or give one to a crystal that really has none.", "A U can give moments to a compound with one d electron that really has none, as it does the metal SrVO₃, and VO₂, whose ions really pair."], "caution": "The crystal's structure or ground state is in some doubt; see the notes after the results.", "structure": {"cell": {"a": 7.174, "b": 8.412, "c": 12.307, "beta": 119.85}, "sites": [["Tl", "2a", 0, 0, 0], ["Tl", "4e", 0.1941, 0.0953, 0.747], ["Ti", "2d", 0.5, 0, 0.5], ["Br", "4e", 0.1512, 0.1516, 0.459], ["Br", "4e", 0.2974, 0.7318, 0.4337], ["Br", "4e", 0.4115, 0.0559, 0.2713]], "relaxed_in": "r²SCAN+U+rVV10 (U = 1.4 eV on Ti)", "starting_structure": "a calculated one from the Alexandria database"}, "values": {"filled_shells": {"Tl 6s": {"electrons_per_atom": 1.9, "centre_eV": -4.05, "lower_mark_eV": -5.5, "upper_mark_eV": -1.0}, "Tl 6p": {"electrons_per_atom": 0.8, "centre_eV": null, "lower_mark_eV": null, "upper_mark_eV": -1.6}, "Ti 3d": {"electrons_per_atom": 2.4, "centre_eV": -2.1, "lower_mark_eV": -5.6, "upper_mark_eV": -0.1}, "Br 4p": {"electrons_per_atom": 5.4, "centre_eV": -2.41, "lower_mark_eV": -4.1, "upper_mark_eV": -1.2}}, "shares_within_0.3_eV_of_the_valence_band_top_percent": {"Ti 3d": 65, "Br 4p": 26, "Tl 6s": 4, "Tl 6p": 4, "the rest": 1}, "shares_within_0.3_eV_of_the_conduction_band_bottom_percent": {"Ti 3d": 85, "Br 4p": 9, "Tl 6p": 4, "the rest": 1}, "shares_of_the_highest_filled_state_percent": {"Ti 3d": 56, "Br 4p": 32, "Tl 6s": 8, "Tl 6p": 3, "the rest": 1}, "shares_of_the_lowest_empty_state_percent": {"Ti 3d": 85, "Tl 6p": 7, "Br 4p": 6, "the rest": 2}, "other_spins_edge_below_the_valence_band_top_eV": 0.59, "other_spins_edge_above_the_conduction_band_bottom_eV": 0.62, "top_and_bottom_have_opposite_spins": false}, "ground_state": {"method": "r²SCAN+U+rVV10", "program": "our DFT code", "energy_above_hull_meV_per_atom": 5, "magnetic_order": "ferromagnetic", "kind_of_order_is_decided_in_this_method": false}, "notes_on_the_results": {"notes": ["Part of Tl 6p lies far down, among the s bands, which pull its lower mark down to −14.7 eV, and can pull its centre too, which comes out at −4.91 eV, so neither is given as a value.", "The remaining notes are on the crystal's structure and ground state.", "The magnetic order is undecided, since the lowest states are too close to rank with confidence. The spins lie 7.2 Å or more apart and hardly couple, so they would be paramagnetic at all but the lowest temperatures.", "The gap depends on the order: in r²SCAN+U+rVV10 and on the same k-points, another state, with opposed spins and no net moment, has a gap that is 0.09 eV wider.", "The electrons with a U may settle in several states, and this is the lowest that a search found in this cell."]}, "run_times": {"this_property": ["Our DFT code, r²SCAN+U+rVV10 single point with density of states (20 atoms, 36 k-points, 336-point k-mesh for the density of states, spin-polarised): 2.9 min on 16 vCPUs (Intel Xeon)."]}}